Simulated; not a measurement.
{"formula": "Pb4HgCl8", "space_group": "C2/m", "property": "relaxed structure and formation energy", "method": {"name": "r²SCAN+rVV10", "program": "dft"}, "notes": ["The values with spin–orbit coupling rest on a further run, with no atom moved. All the others leave it out. In our tests on four compounds of Pb, formation energies lay 0.12 eV per atom below measured enthalpies on average without the coupling, and 0.03 below with it.", "The hull is built from a list of measured and predicted phases of these elements, in the same method. Most of those were relaxed by a learned potential and then loosely by DFT, which in a few left the potential's cell as it was.", "Without spin–orbit coupling, which lowers free atoms of Tl, Pb, Bi and Po, the cohesive energy is too high.", "A label such as Pb1 counts that element's sites, in the structure's order.", "The formation energy is relative to fcc Pb, solid Hg and Cl₂ molecules.", "Without spin–orbit coupling, the gap in r²SCAN+rVV10 of a halide of Tl or Pb is typically about 10% too narrow.", "With spin–orbit coupling a gap in r²SCAN+rVV10 is usually too narrow, so it needn't be nearer the real one than the gap without."], "caution": "Some of these results are doubtful; see the notes after them.", "values": {"formation_energy_eV_per_atom": -1.246, "energy_above_hull_meV_per_atom": 105, "cohesive_energy_eV_per_atom": 3.07, "band_gap_eV": 2.38, "gap_is_direct": true, "least_direct_gap_eV": 2.38, "density_g_per_cm3": 5.36, "volume_Å3_per_atom": 31.27, "magnetic_order": "none", "formation_energy_with_spin_orbit_eV_per_atom": -1.144, "band_gap_with_spin_orbit_eV": 2.02, "least_direct_gap_with_spin_orbit_eV": 2.02, "dimensions_of_bonding": 3, "is_polar": false, "nearest_neighbours_Å": {"Pb–Cl": 2.81, "Hg–Cl": 3.26}, "neighbours": {"Pb1": "6 Cl (1 at 2.87, 2 at 2.92 and 3 at 2.94 Å) and 1 Hg at 3.41 Å [PbCl₆ octahedron, angles 77 to 109°]", "Pb2": "7 Cl at 2.81 to 3.38 Å", "Hg": "6 Cl (2 at 3.26 and 4 at 3.63 Å) and 2 Pb at 3.41 Å", "Cl1": "3 Pb (2 at 2.87 and 1 at 2.94 Å) and 1 Hg at 3.26 Å", "Cl2": "3 Pb (1 at 2.81 and 2 at 2.92 Å)", "Cl3": "3 Pb (1 at 2.87 and 2 at 2.94 Å) and 2 Hg at 3.63 Å", "Cl4": "4 Pb (2 at 2.92, 1 at 3.09 and 1 at 3.38 Å)"}, "lowest_mixture_of_other_formulas": [{"formula": "PbCl2", "space_group": "Pnma", "share_of_atoms": 0.923, "formation_energy_eV_per_atom": -1.464, "structure_is_from": "the Materials Project"}, {"formula": "Hg", "share_of_atoms": 0.077}], "energy_above_that_mixture_meV_per_atom": 105}, "structure": {"cell": {"a": 22.122, "b": 4.376, "c": 12.438, "beta": 137.53}, "sites": [["Pb", "4i", 0.1286, 0, 0.3956], ["Pb", "4i", 0.3693, 0, 0.2058], ["Hg", "2a", 0, 0, 0], ["Cl", "4i", 0.0675, 0, 0.8395], ["Cl", "4i", 0.2453, 0, 0.8735], ["Cl", "4i", 0.3187, 0, 0.6805], ["Cl", "4i", 0.4044, 0, 0.4968]], "relaxed_in": "r²SCAN+rVV10", "before_relaxation": {"source": "a calculated one from the Alexandria database", "space_group": "C2/m", "cell": {"a": 20.768, "b": 4.396, "c": 14.176, "beta": 131.12}, "sites": [["Pb", "4i", 0.1444, 0, 0.4656], ["Pb", "4i", 0.3399, 0, 0.1777], ["Hg", "2a", 0, 0, 0], ["Cl", "4i", 0.0411, 0, 0.7439], ["Cl", "4i", 0.2839, 0, 0.9281], ["Cl", "4i", 0.3306, 0, 0.6449], ["Cl", "4i", 0.3643, 0, 0.4069]]}}, "notes_on_the_results": {"notes": ["DFT reaches this structure both by itself and after a learned potential has taken the relaxation's first steps. No distortion of lower symmetry was looked for, except any that an order of spins or orbitals brings, so the crystal may be unstable against one.", "The crystal's relaxation moved far from the starting structure.", "Through its 6 Cl, Pb1 shares a face with 1 Hg, edges with 6 Pb, and corners with 2 Pb (Pb–Cl–Pb 127°) and 4 Hg. Through its 7 Cl, Pb2 shares edges with 7 Pb, and corners with 2 Pb and 2 Hg. Through its 6 Cl, Hg shares faces with 2 Pb, edges with 2 Hg, and corners with 12 Pb.", "No moments survive from a start with parallel spins.", "The band gap is direct, at the zone-boundary point k = (1, 0, −0.5). The valence bands are as high at a point near k = (1, 0.33, −0.5), to within 0.01 eV. Here k is in the reciprocal axes of the conventional cell."], "on_the_method": {"known_error": "On compounds with a large volume per atom in our tests, it missed measured formation enthalpies by 0.06 eV per atom and volumes by 1.7% on average. Its competing phases and elements may have used any of our builds. Put on one zero, their energies agreed within 0.13 meV per atom in nine of ten, but about one magnetic run in fifty ended in another state."}}, "run_times": {"relaxation_and_ground_state": ["The learned potential PET-MAD, first guess at the structure, which DFT may not use (13 atoms): 16 s on 4 vCPUs (AMD EPYC).", "r²SCAN+rVV10 single point, 3 runs (13 atoms, 24 k-points): from 11 s to 33 s (spin-polarised) on 4 vCPUs (Intel Xeon), summing to 77 s.", "r²SCAN+rVV10 relaxation, 4 runs (13 atoms): from 8 s (108 k-points, 2 steps) to 18 s (24 k-points, 6 steps) on 16 vCPUs (Intel Xeon), summing to 52 s.", "r²SCAN+rVV10 relaxation (13 atoms, 12 k-points, 9 steps): 34 s on 4 vCPUs (Intel Xeon).", "r²SCAN+rVV10 single point with band energies, 3 runs (13 atoms, 36 k-points): from 8 s (bands at 31 k-points) to 11 s (bands at 65 k-points) on 16 vCPUs (Intel Xeon), summing to 27 s.", "r²SCAN+rVV10+SOC single point with band energies, 2 runs (13 atoms, 24 k-points): 12 s (bands at 10 k-points) and 21 s (with a search for the band edges over many further k-points) on 16 vCPUs (Intel Xeon).", "Together these used 38 vCPU-minutes."]}}